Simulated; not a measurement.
{"formula": "Rb4La3CeS8", "space_group": "R-3m", "property": "magnetic ground state among collinear orders", "method": {"name": "r²SCAN+rVV10", "program": "dft", "known_error": "On compounds of Ce, Yb and the actinides in our tests, it told rightly whether a magnet has a net moment or is an antiferromagnet in 29 of 41, and gave moments to 30 of 43 that have no magnetic order. Its competing phases and elements may have used any of our builds. Put on one zero, their energies agreed within 0.13 meV per atom in nine of ten, but about one magnetic run in fifty ended in another state."}, "notes": ["The moments are spins alone, and a site's is that within a sphere whose radius is about 0.4 of its atom's shortest bond.", "r²SCAN leaves the 4f electron of trivalent Ce at the Fermi level, which can make an insulator a metal. A partly filled 4f shell has several states in r²SCAN, and a calculation can end in one that is up to 0.1 eV per atom above the lowest.", "The moment on Ce is the spin alone, without the orbital moment, which opposes the spin and is usually larger."], "caution": "Some of these results are doubtful; see the notes after them.", "values": {"magnetic_order": "ferromagnetic", "kind_of_order_is_decided_in_this_method": false, "net_moment_μB_per_formula_unit": 1.0, "magnetisation_T": 0.024, "site_moments_μB": {"Ce": 1.0}, "list_of_orders": [{"order": "spins opposed in 2/3 of the Ce–Ce pairs at 8.57 Å and 2/3 at 9.07 Å", "energy_meV_per_magnetic_atom": 0.0}, {"order": "spins opposed in 2/3 of the Ce–Ce pairs at 8.57 Å and 1/3 at 9.07 Å", "energy_meV_per_magnetic_atom": 0.0}, {"order": "parallel spins", "energy_meV_per_magnetic_atom": 0}, {"order": "spins opposed in none of the Ce–Ce pairs at 8.57 Å and all at 9.07 Å", "energy_meV_per_magnetic_atom": 0.2}]}, "structure": {"cell": {"a": 8.566, "c": 22.802}, "sites": [["Rb", "3a", 0, 0, 0], ["Rb", "9e", 0.5, 0, 0], ["La", "9d", 0.5, 0, 0.5], ["Ce", "3b", 0, 0, 0.5], ["S", "6c", 0, 0, 0.2337], ["S", "18h", 0.1654, 0.8346, 0.5667]], "relaxed_in": "r²SCAN+rVV10", "starting_structure": "a calculated one from the Alexandria database"}, "ground_state": {"method": "r²SCAN+rVV10", "program": "dft", "energy_above_hull_meV_per_atom": 0}, "notes_on_the_results": {"notes": ["By their coarse meshes of k-points, the list's energies can be several meV off.", "The magnetic order is undecided, since the lowest states are too close to rank with confidence. One of them has opposed spins and no net moment, and the values are for another. The spins lie 8.6 Å or more apart and hardly couple, so they would be paramagnetic at all but the lowest temperatures.", "This is the lowest state found from five collinear starts. The list's distances and energies, per Ce, are from rougher runs with fewer k-points, on the structure relaxed from parallel spins. With the full k-points, and relaxed only where that promised a gain, the best other state lies 0.8 meV per Ce higher. The list leaves out the state without moments, which lies at +677.", "Beside the open 4f shell of trivalent Ce, the gap in r²SCAN+rVV10 usually opens at the 4f levels, and one of this size was typically a third of HSE06's in our tests."]}}